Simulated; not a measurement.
{"formula": "Ba2Ag3Sn5", "space_group": "P-4m2", "property": "electric field gradients and quadrupole couplings", "method": {"name": "r²SCAN", "program": "dft", "known_error": "In our tests on 74 crystals, 83 quadrupole couplings of various elements lay typically 10% from the measured ones, and within 25% four times in five, though small ones can be far off."}, "notes": ["The gradients are for atoms at rest. Vzz is the tensor's principal value of largest size. A coupling is the size of eQVzz/h, for the isotope's tabulated quadrupole moment Q (Stone, IAEA, INDC(NDS)-0833, 2021). A site's number counts its element's sites in the structure's order.", "Spin–orbit coupling is left out, which can move the gradients at and beside Sn. In our tests it moved some heavy elements' by next to nothing, and Bi's in Bi₂Se₃ by over half."], "caution": "Some of these results are doubtful; see the notes after them.", "values": {"sites": {"Ba": {"Vzz_1e21_V_per_m2": 3.46, "asymmetry": 0.22, "Vzz_axis": "at right angles to c", "isotope": "137Ba", "quadrupole_coupling_size_MHz": 19.8, "highest_NQR_line_MHz": 9.96}, "Ag1": {"Vzz_1e21_V_per_m2": 10.6, "asymmetry": 0.0}, "Ag2": {"Vzz_1e21_V_per_m2": 6.23, "asymmetry": 0.94}, "Sn1": {"Vzz_1e21_V_per_m2": -10.8, "asymmetry": 0.0}, "Sn2": {"Vzz_1e21_V_per_m2": -12.3, "asymmetry": 0.0}, "Sn3": {"Vzz_1e21_V_per_m2": -10.4, "asymmetry": 0.0}, "Sn4": {"Vzz_1e21_V_per_m2": -6.7, "asymmetry": 0.09}}}, "structure": {"cell": {"a": 5.12, "c": 11.011}, "sites": [["Ba", "2g", 0, 0.5, 0.2328], ["Ag", "1a", 0, 0, 0], ["Ag", "2g", 0, 0.5, 0.8948], ["Sn", "1b", 0.5, 0.5, 0], ["Sn", "1c", 0.5, 0.5, 0.5], ["Sn", "1d", 0, 0, 0.5], ["Sn", "2g", 0, 0.5, 0.6434]], "relaxed_in": "r²SCAN", "starting_structure": "a calculated one from the Alexandria database"}, "ground_state": {"method": "r²SCAN", "program": "dft", "energy_above_hull_meV_per_atom": 87, "magnetic_order": "none"}, "notes_on_the_results": {"notes": ["At Ag1, Ag2, Sn1, Sn2, Sn3 and Sn4, a coarser mesh of k-points may change the gradient by up to a quarter, or by 0.04 × 10²¹ V/m² where it is small.", "Where the asymmetry is near 1, Vzz's sign and axis say little.", "The remaining notes are on the crystal's structure and ground state.", "Another structure of this formula, one from Alexandria in space group Ibam, lies 86 meV per atom below the crystal."]}, "run_times": {"this_property": ["r²SCAN single point with electric field gradients, 2 runs (10 atoms): 9 s (648 k-points) and 44 s (1,440 k-points) on 16 vCPUs."]}}